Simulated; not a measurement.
{"formula": "ZrO2", "space_group": "P4_2/nmc", "property": "a dopant's or impurity's charge states, levels and formation energy", "of": {"defect": "interstitial N"}, "series": ["Guests between the atoms in ZrO2 (P4_2/nmc)", "N between the atoms in different crystals"], "results": {"r²SCAN": {"method": {"name": "r²SCAN supercell at one k-point, searched from several starting structures in PBEsol, corrected for its size, and set against HSE06's band edges", "program": "VASP 6.6.1 for the supercells and the alignment of the band edges, and our DFT code for the host's permittivities, gap in HSE06 and competing phases, with our own scripts for the search, the relaxations and the size correction", "known_error": "As it's run here, against 10 measured levels of interstitials (all in Si or Ge), this method was 0.08 eV off on average, or 7% of the gap (18% at worst), where guessing mid-gap is 27% off. Any that it didn't find in the gap (2) count as at its edge. That passed our mark. The tests of the method as it's run here weren't blind: the calculation, and our rules for which values count, were refined after results on those cases had been seen, though nothing was fitted to them. Formation energies were checked only for 8 interstitial 3d metals in Si, and were 0.43 eV (16%) from measured ones on average, and mostly too low.", "formation_energies": "They are VASP's, and aren't shifted to our DFT code's, since no repeat in that code gave one. Only one of the host's elements is set by our DFT code's formation energy of the host. VASP's PAW files here are lighter, and on 247 binary compounds such files' formation energies differed from our DFT code's by 2% on average, but by up to 0.6 eV an ion in oxides."}, "values": {"stable_charges": null, "transition_levels": null, "formation_energy_with_fermi_level_at_valence_band_top_eV": null, "formation_energy_with_fermi_level_in_mid_gap_eV": null}}, "HSE06": {"method": {"name": "HSE06 supercell at one k-point, with the atoms relaxed from where r²SCAN left them after a search in PBEsol, and corrected for its size", "program": "Our DFT code, after the semilocal runs in VASP 6.6.1, with our own scripts for the search, the relaxations and the size correction", "known_error": "As it's run here, against 9 measured levels of interstitials (all in Si or Ge), this method was 0.13 eV off on average, or 12% of the gap (28% at worst), where guessing mid-gap is 26% off. Any that it didn't find in the gap (2) count as at its edge. That missed our pass mark, since it lacked over a fifth of the levels. It gave no value for 1 more. The tests of the method as it's run here weren't blind: the calculation, and our rules for which values count, were refined after results on those cases had been seen, though nothing was fitted to them."}, "values": {"stable_charges": null, "transition_levels": null}}, "DD-RSH-CAM": {"method": {"name": "DD-RSH-CAM supercell at one k-point, with the atoms relaxed from where r²SCAN left them after a search in PBEsol, and corrected for its size", "program": "Our DFT code, after the semilocal runs in VASP 6.6.1, with our own scripts for the search, the relaxations and the size correction", "known_error": "As it's run here, against 9 measured levels of interstitials (all in Si or Ge), this method was 0.23 eV off on average, or 20% of the gap (54% at worst), and mostly too high, where guessing mid-gap is 26% off. Any that it didn't find in the gap (2) count as at its edge. That missed our pass mark, since it lacked over a fifth of the levels. It gave no value for 1 more. The tests of the method as it's run here weren't blind: the calculation, and our rules for which values count, were refined after results on those cases had been seen, though nothing was fitted to them."}, "values": {"stable_charges": null, "transition_levels": null}}}, "agreement": "No functional gave this defect settled charges or levels, so there are none to compare.", "explaining_quantities": {"about": "These are for the first supercell, and the charges that came out stable, except those whose energy is only an estimate. Each functional relaxes from the last one's structure, and stops once it's predicted to gain under 8 meV more (16 in r²SCAN, after its first step), so distances may be a few hundredths of an Å off its own minimum, or still the last one's. One k-point can split bonds that should be equal, by as much as 6% for a soft centre in a narrow gap, and so a splitting of that size doesn't show a real distortion. A guest's move off its site may be false too. Orbitals are Kohn–Sham ones at the supercell's one k-point, which misses the band edges, and count from that functional's own valence-band top with no correction for the cell's charge, so they aren't transition levels. The nearest atoms needn't all be bonded.", "host_band_edges_on_r²SCAN's_structure_with_the_mean_potentials_aligned": {"r²SCAN": {"valence_band_top_eV": 0.0, "conduction_band_bottom_eV": 4.59}, "HSE06": {"valence_band_top_eV": -0.72, "conduction_band_bottom_eV": 4.99}}, "r²SCAN": {"moments_and_shares": "within VASP's atomic spheres", "by_charge": {"+5": {"is_settled": false, "nearest_atoms_Å": {"O": [1.38, 1.38, 1.38, 1.39]}, "largest_move_of_a_host_atom_Å": 0.72, "the_cell's_moment_μB": 0, "highest_filled_orbital": {"eV": 0.01, "percent_on_the_guest": 0}, "lowest_empty_orbital": {"eV": 4.46, "percent_on_the_guest": 2}}, "+3": {"is_settled": false, "no_atom_moved_in_this_functional": true, "nearest_atoms_Å": {"O": [1.26, 1.26, 2.39], "Zr": [2.11]}, "largest_move_of_a_host_atom_Å": 0.65, "the_cell's_moment_μB": 0, "highest_filled_orbital": {"eV": -0.01, "percent_on_the_guest": 2}, "lowest_empty_orbital": {"eV": 2.25, "percent_on_the_guest": 42}}, "+1": {"is_settled": false, "no_atom_moved_in_this_functional": true, "nearest_atoms_Å": {"O": [1.44, 1.47], "Zr": [2.15, 2.17]}, "largest_move_of_a_host_atom_Å": 0.62, "the_cell's_moment_μB": 0, "highest_filled_orbital": {"eV": 0.96, "percent_on_the_guest": 30}, "lowest_empty_orbital": {"eV": 4.71, "percent_on_the_guest": 5}}, "-1": {"is_settled": false, "no_atom_moved_in_this_functional": true, "nearest_atoms_Å": {"O": [1.46], "Zr": [2.11, 2.12, 2.22]}, "largest_move_of_a_host_atom_Å": 0.9, "the_cell's_moment_μB": 0, "highest_filled_orbital": {"eV": 1.12, "percent_on_the_guest": 42}, "lowest_empty_orbital": {"eV": 4.8, "percent_on_the_guest": 0}}}}, "HSE06": {"moments_and_shares": "Hirshfeld's and Voronoi's, in our DFT code", "by_charge": {"+5": {"is_settled": false, "nearest_atoms_Å": {"O": [1.37, 1.37, 1.37, 1.37]}, "largest_move_of_a_host_atom_Å": 0.73, "the_cell's_moment_μB": 0, "highest_filled_orbital": {"eV": -0.01, "percent_on_the_guest": 0}, "lowest_empty_orbital": {"eV": 5.64, "percent_on_the_guest": 0}}, "+3": {"is_settled": false, "nearest_atoms_Å": {"O": [1.22, 1.23, 2.39], "Zr": [2.12]}, "largest_move_of_a_host_atom_Å": 0.67, "the_cell's_moment_μB": 0, "highest_filled_orbital": {"eV": -0.03, "percent_on_the_guest": 1}, "lowest_empty_orbital": {"eV": 3.74, "percent_on_the_guest": 42}}, "+1": {"is_settled": false, "nearest_atoms_Å": {"O": [1.42, 1.45], "Zr": [2.14, 2.18]}, "largest_move_of_a_host_atom_Å": 0.62, "the_cell's_moment_μB": 0, "highest_filled_orbital": {"eV": 1.07, "percent_on_the_guest": 34}, "lowest_empty_orbital": {"eV": 5.91, "percent_on_the_guest": 2}}, "-1": {"is_settled": false, "nearest_atoms_Å": {"O": [1.46], "Zr": [2.1, 2.11, 2.22]}, "largest_move_of_a_host_atom_Å": 0.89, "the_cell's_moment_μB": 0, "highest_filled_orbital": {"eV": 1.12, "percent_on_the_guest": 48}, "lowest_empty_orbital": {"eV": 5.93, "percent_on_the_guest": 0}}}}, "DD-RSH-CAM": {"moments_and_shares": "Hirshfeld's and Voronoi's, in our DFT code", "by_charge": {"+5": {"is_settled": false, "nearest_atoms_Å": {"O": [1.35, 1.35, 1.35, 1.35]}, "largest_move_of_a_host_atom_Å": 0.74, "the_cell's_moment_μB": 0, "highest_filled_orbital": {"eV": -0.02, "percent_on_the_guest": 0}, "lowest_empty_orbital": {"eV": 6.52, "percent_on_the_guest": 0}}, "+3": {"is_settled": false, "nearest_atoms_Å": {"O": [1.21, 1.22, 2.38], "Zr": [2.13]}, "largest_move_of_a_host_atom_Å": 0.69, "the_cell's_moment_μB": 0, "highest_filled_orbital": {"eV": -0.04, "percent_on_the_guest": 1}, "lowest_empty_orbital": {"eV": 4.83, "percent_on_the_guest": 43}}, "+1": {"is_settled": false, "nearest_atoms_Å": {"O": [1.41, 1.43], "Zr": [2.14, 2.18]}, "largest_move_of_a_host_atom_Å": 0.63, "the_cell's_moment_μB": 0, "highest_filled_orbital": {"eV": 1.22, "percent_on_the_guest": 36}, "lowest_empty_orbital": {"eV": 6.85, "percent_on_the_guest": 2}}, "-1": {"is_settled": false, "nearest_atoms_Å": {"O": [1.45], "Zr": [2.09, 2.11, 2.22]}, "largest_move_of_a_host_atom_Å": 0.88, "the_cell's_moment_μB": 0, "highest_filled_orbital": {"eV": 1.24, "percent_on_the_guest": 50}, "lowest_empty_orbital": {"eV": 6.87, "percent_on_the_guest": 0}}}}}, "structure": {"host": {"relaxed_in": "r²SCAN", "relaxed_by": "our DFT code", "origin_choice": 2, "cell": {"a": 3.601, "c": 5.227}, "sites": [["Zr", "2a", 0.75, 0.25, 0.75], ["O", "4d", 0.25, 0.25, 0.0532]], "starting_structure": "a calculated one from the Materials Project"}, "defect_in_r²SCAN": {"supercell_vectors_Å": [[3.601, 7.202, -5.227], [3.601, 7.202, 5.227], [7.202, -3.601, -5.227]], "the_16_nearest_atoms_from_the_guest_by_charge_Å": {"+5, not settled": [["O", -0.12, 1.15, 0.76], ["O", -1.15, -0.12, -0.76], ["O", 1.15, 0.12, -0.76], ["O", 0.12, -1.15, 0.76], ["O", -1.85, -0.32, 1.74], ["O", -0.33, 1.85, -1.75], ["O", 0.33, -1.85, -1.75], ["O", 1.85, 0.33, 1.75], ["Zr", 1.9, -2.0, -0.2], ["Zr", -1.91, 2.0, -0.2], ["Zr", 2.0, 1.9, 0.2], ["Zr", -2.0, -1.9, 0.2], ["Zr", 0.0, 0.0, 2.83], ["Zr", 0.0, 0.0, -2.83], ["O", -3.39, -1.55, -1.36], ["O", -1.55, 3.39, 1.37]], "+3, not settled": [["O", 0.18, -1.24, -0.08], ["O", -0.83, 0.46, -0.84], ["Zr", 1.06, 0.95, 1.55], ["O", -0.96, 0.68, 2.08], ["O", 2.45, 0.55, -0.23], ["O", 0.67, 2.44, 0.12], ["Zr", -1.2, -1.51, -1.84], ["O", -2.71, -1.12, -0.06], ["O", 0.79, -1.26, -2.53], ["O", 0.9, -1.07, 2.59], ["Zr", -2.87, 0.56, 1.2], ["Zr", -0.99, 2.65, -1.53], ["Zr", 2.66, -1.13, -1.55], ["O", -1.19, -3.1, -0.54], ["O", -1.05, 0.4, -3.21], ["Zr", 0.86, -3.12, 1.28]], "+1, not settled": [["O", 1.34, 0.49, 0.12], ["O", -0.08, -1.17, 0.89], ["Zr", 1.16, -1.49, -1.03], ["Zr", -0.74, 0.59, 1.95], ["O", -0.62, 2.32, 0.74], ["O", -2.48, 0.39, 0.26], ["O", -0.73, -1.56, -1.93], ["O", 1.13, 0.37, -2.47], ["Zr", 1.15, 2.43, -0.89], ["O", -0.65, 2.27, -1.88], ["Zr", -2.56, -1.32, -0.96], ["O", 1.17, 0.54, 2.81], ["O", 2.97, -1.35, 0.69], ["Zr", -2.46, 2.21, -0.83], ["O", 1.17, -3.22, 0.17], ["O", -2.44, 0.44, -2.39]], "-1, not settled": [["O", 1.46, 0.02, 0.09], ["Zr", 0.64, -1.81, 0.87], ["Zr", 0.64, 1.83, 0.86], ["Zr", -1.22, 0.02, -1.86], ["O", -1.37, 1.9, -0.86], ["O", -1.43, -1.86, -0.88], ["O", 0.65, 0.02, 2.52], ["O", 0.66, 0.02, -2.67], ["O", -1.21, -1.83, 1.84], ["O", -1.18, 1.84, 1.86], ["O", -3.02, 0.03, -0.28], ["Zr", 2.55, 0.01, -1.85], ["O", 2.58, -1.86, -0.84], ["O", 2.61, 1.88, -0.86], ["Zr", -2.97, -1.78, 0.72], ["Zr", -2.94, 1.85, 0.74]]}}}, "notes": {"on all the methods": ["Charges from +5 to −3 were calculated, in a supercell of 60 atoms whose images lie 9.6 Å apart. There, at one mean-value k-point, away from Γ, VASP relaxed 30 defect structures with PBEsol, and then, with r²SCAN, the best at each charge that the defect held. A relaxation stops, often at its first step in the second functional, once it is predicted to gain under 4 meV more in the first or 8 meV in the second (16 after its first step), and that gain is counted. One that runs out of steps may have up to 50 meV left. The size correction (after Kumagai and Oba) uses a static permittivity of 18 to 76 by axis.", "Only its likeliest places were calculated, so a lower one may have been missed.", "A guest that takes a host atom's site, and leaves that atom between the others, can count as this defect too, but the search often misses such forms. The values aren't compared with those of the two as separate defects, which may cost less.", "Only the nearest neighbours are listed, so longer bonds may be left out.", "Every value leaves out spin–orbit coupling, which in r²SCAN hardly changes the host's gap.", "The host was relaxed with its symmetry kept. On a coarser k-mesh that both codes took, VASP's gap with the supercell's PAW files differs from our DFT code's in HSE06 by +0.002 eV (+0.0%), and in DD-RSH-CAM by +0.007 eV (+0.1%).", "DD-RSH-CAM's share of exact exchange comes from the electronic permittivity in r²SCAN, and wasn't made self-consistent. Fitted to the screening in the random-phase approximation on r²SCAN's bands, its inverse range is 1.49 Å⁻¹.", "The search can miss a lower structure. In the quickest 59 settled defects of a random sample, twelve further random starting structures at each charge that they held lowered the least energy at some Fermi level by over 0.1 eV in 8, in r²SCAN's first supercell, and by up to 1.3 eV (26% of that gap). This record's search had no such random structures.", "To scale any error here, 0.1 eV is 1.8% of this crystal's gap in HSE06. The tests and other runs of ours that the methods' notes cite mostly used earlier builds of the programs."], "on r²SCAN": ["The band edges are HSE06's, by our DFT code, 5.7 eV apart, with the top placed by VASP. Aligned by the mean electrostatic potential, HSE06's valence-band top lies 0.72 eV below r²SCAN's, and its conduction-band bottom 0.40 eV above r²SCAN's, whose gap is 4.59 eV with the supercell's settings. Unless it is said below, a deep level stays put while those edges move, so its depth changes by that edge's shift.", "The defect's levels aren't settled, since at a charge of −3 a rearrangement reached the far half of the cell. Started from the same rearrangement, the perfect supercell gains nothing that matters in PBEsol, so the rearrangement is the defect's own, and reaches too far for this cell.", "The study goes on without counting those runs of the defect, so none of the numbers below is settled. That leaves no calculated state at a charge of −3, though one there may be stable. It may lie far lower, so any formation energy below may be far too high, and any charge beyond those that were calculated is a guess. As the Fermi level rises through the gap, the defect's charge goes from +5 to +3, then +1, then −1. (+5/+3) lies 1.33 eV above the valence-band top and 4.37 eV below the conduction-band bottom. It takes more than one electron at once (negative U), and there the charge +4 lies 0.33 eV higher. (+3/+1) lies 2.08 eV above the valence-band top and 3.63 eV below the conduction-band bottom. It takes more than one electron at once, but there the charge +2 lies 0.08 eV higher, so near that a negative U isn't shown. (+1/−1) lies 2.51 eV above the valence-band top and 3.19 eV below the conduction-band bottom. It takes more than one electron at once (negative U), and there the charge 0 lies 0.14 eV higher.", "At a charge of −1, it has 1 O at 1.46 Å, and one O atom has moved 0.9 Å away from it. At a charge of +1, it has 2 O at 1.44 to 1.47 Å. At a charge of +3, it has 2 O at 1.26 Å. At a charge of +5, it has 4 O at 1.38 Å, and 4 O atoms have moved 0.7 Å towards it.", "Formation energy, not settled: 5.72 eV with the Fermi level in mid-gap (−3.28 eV at the valence-band top and 2.87 eV at the conduction-band bottom), under the conditions of growth that favour the defect most, with a chemical potential, counted from the element at 0 K, of −1.03 eV for N, in equilibrium with N₂ gas at 1000 K and 1 bar. Where the energy is below zero, the defect would form until it had moved the Fermi level.", "At a charge of +1 the defect can capture an electron from the conduction-band bottom, which frees 3.05 eV. Its luminescence isn't settled, since in one parabola the forces would account for under half of the relaxation within the cell (as where a bond forms or breaks, or more rarely where one k-point sets the two states' unlike orientations apart in energy). The atoms then move, by 7.2 amu^½ Å in mass-weighted distance. Any error in HSE06's gap passes into these energies. This capture is at the level (+1/0), 2.66 eV above the valence-band top and 3.05 eV below the conduction-band bottom. That isn't among the levels above, since the state at a charge of 0 misses being stable by 0.14 eV where it comes nearest. In that state, with one unpaired electron and 58% of the atoms' spin on one N, it has 1 O at 1.36 Å, and one O atom has moved 0.9 Å away from it.", "At a charge of −3 at least one starting structure didn't settle, or moved atoms too far out for this cell, and is left out. At a charge of +5 the correction for the cell's size is 1.6 eV. It takes the charge as a point, and hasn't been tested here at so high a charge, so what rests on that state is less sure than usual.", "These further numbers aren't settled. A state at a charge of −3 isn't counted, since a rearrangement reached the far half of the cell. If it is counted, then by r²SCAN's own states, at +5, +4, +3, +2, +1, 0, −1 and −3, (−1/−3) lies 2.25 eV below the conduction-band bottom.", "The chemical potentials rest on energies at 0 K in r²SCAN, by our DFT code, of the elements, the host and any competing phases, each relaxed within its symmetry and searched for lower magnetic states in small cells. Those phases were picked from lists of known and predicted crystals by earlier calculations and learned potentials' estimates, so one may have been missed. Unmeasured cells that seem to be only the host with a little of the guest weren't counted."], "on HSE06": ["The defect's levels aren't settled, since at a charge of −3 a rearrangement reached the far half of the cell. Started from the same rearrangement, the perfect supercell gains nothing that matters in PBEsol, so the rearrangement is the defect's own, and reaches too far for this cell. The study goes on without counting those runs of the defect, so none of the numbers below is settled. That leaves no calculated state at a charge of −3, though one there may be stable. It may lie far lower, so any formation energy below may be far too high, and any charge beyond those that were calculated is a guess.", "Our DFT code then relaxed the perfect cell and eight of the defect's structures in HSE06, on the same lattice. The perfect cell's atoms moved by up to 0.02 Å, which gained 0.02 eV, and the defect's structures were given the same moves beforehand. The valence-band top and the gap of 5.71 eV are HSE06's by our DFT code for the crystal's own cell, whose atoms were relaxed likewise, but on a k-mesh and with its symmetry kept. That hardly changed the gap.", "At each structure's end our DFT code searched for a lower electronic state, with the net spin free. The atoms were held in that search, so it can miss a state that is lower only once they have moved. For the states that count it found none more than 0.03 eV lower.", "As the Fermi level rises through the gap, the defect's charge goes from +5 to +3, then +1, then −1. (+5/+3) lies 1.59 eV above the valence-band top and 4.12 eV below the conduction-band bottom. It takes more than one electron at once (negative U), and there the charge +4 lies 0.64 eV higher. (+3/+1) lies 2.24 eV above the valence-band top and 3.47 eV below the conduction-band bottom. It takes more than one electron at once (negative U), and there the charge +2 lies 0.18 eV higher. (+1/−1) lies 2.57 eV above the valence-band top and 3.14 eV below the conduction-band bottom. It takes more than one electron at once (negative U), and there the charge 0 lies 0.22 eV higher.", "Counting from the valence-band top, the study from r²SCAN's energies, in the same gap, has (+5/+3) at 1.33 eV; (+3/+1) at 2.08 eV; (+1/−1) at 2.51 eV.", "At a charge of −1, it has 1 O at 1.46 Å, and one O atom has moved 0.9 Å away from it. At a charge of +1, it has 2 O at 1.42 to 1.45 Å. At a charge of +3, it has 2 O at 1.23 Å. At a charge of +5, it has 4 O at 1.37 Å, and 4 O atoms have moved 0.7 Å towards it.", "The defect's own relaxation in HSE06 gained 0.05 eV at +5, 0.14 eV at +4, 0.12 eV at +3, 0.07 eV at +2, 0.04 eV at +1, 0.01 eV at 0 and 0.02 eV at −1.", "At a charge of +1 the defect can capture an electron from the conduction-band bottom, which frees 2.92 eV. Its luminescence isn't settled, since with the atoms held the charge of 0 didn't stay on the defect, so these numbers are only for information. The atoms then move, by 7.2 amu^½ Å in mass-weighted distance, and give 3.18 eV to phonons, which is more than that, so it gives off no light. Of that relaxation, 0.27 eV is the correction for the cell's size, mostly for the ions' polarisation beyond it. The motion and its forces are only those within the cell. By the forces that set off that motion, the phonons' mean energy is 7 meV, and so the Huang–Rhys factor is 458. The two states' parabolas cross 0.01 eV up, which is the classical barrier to capture without light. Any error in HSE06's gap passes into these energies. This capture is at the level (+1/0), 2.79 eV above the valence-band top and 2.92 eV below the conduction-band bottom. That isn't among the levels above, since the state at a charge of 0 misses being stable by 0.22 eV where it comes nearest. In that state, with one unpaired electron and 56% of the atoms' spin on one N, it has 1 O at 1.35 Å, and one O atom has moved 0.9 Å away from it.", "At a charge of −3 at least one starting structure didn't settle, or moved atoms too far out for this cell, and is left out. At a charge of +5 the correction for the cell's size is 1.0 eV. It takes the charge as a point, and hasn't been tested here at so high a charge, so what rests on that state is less sure than usual.", "These further numbers aren't settled. A state at a charge of −3 isn't counted, since a rearrangement reached the far half of the cell before the hybrid's own relaxation. If it is counted, then by HSE06's own states, at +5, +4, +3, +2, +1, 0, −1 and −3, (−1/−3) lies 2.19 eV below the conduction-band bottom."], "on DD-RSH-CAM": ["The defect's levels aren't settled, since at a charge of −3 a rearrangement reached the far half of the cell. Started from the same rearrangement, the perfect supercell gains nothing that matters in PBEsol, so the rearrangement is the defect's own, and reaches too far for this cell. The study goes on without counting those runs of the defect, so none of the numbers below is settled. That leaves no calculated state at a charge of −3, though one there may be stable. It may lie far lower, so any formation energy below may be far too high, and any charge beyond those that were calculated is a guess.", "Our DFT code then relaxed the perfect cell and eight of the defect's structures in DD-RSH-CAM, on the same lattice. The perfect cell's atoms moved by up to 0.03 Å, which gained 0.08 eV, and the defect's structures were given the same moves beforehand. The valence-band top and the gap of 6.64 eV are DD-RSH-CAM's by our DFT code for the crystal's own cell, whose atoms were relaxed likewise, but on a k-mesh and with its symmetry kept. That widened the gap by 0.03 eV. DD-RSH-CAM's share of exact exchange falls from 100% at short range to 20% at long range, which is the inverse of the crystal's electronic permittivity, and is half way between at 0.3 Å. Where a band edge is made of d levels whose shell isn't full, DD-RSH-CAM's gap can be far too wide: by 1 to 3 eV in the monoxides from MnO to NiO (Liu et al., 2020, J. Phys.: Condens. Matter 32, 015502). In our tests it is 0.7 eV too wide in TiO₂, whose shell is empty, and in LiCoO₂, whose cobalt has no moment, it is 6.5 eV where HSE06 gives 4.2.", "At each structure's end our DFT code searched for a lower electronic state, with the net spin free. The atoms were held in that search, so it can miss a state that is lower only once they have moved. For the states that count it found none more than 0.03 eV lower.", "As the Fermi level rises through the gap, the defect's charge goes from +5 to +3, then +1, then −1. (+5/+3) lies 2.27 eV above the valence-band top and 4.37 eV below the conduction-band bottom. It takes more than one electron at once (negative U), and there the charge +4 lies 0.69 eV higher. (+3/+1) lies 2.89 eV above the valence-band top and 3.75 eV below the conduction-band bottom. It takes more than one electron at once (negative U), and there the charge +2 lies 0.17 eV higher. (+1/−1) lies 3.16 eV above the valence-band top and 3.47 eV below the conduction-band bottom. It takes more than one electron at once (negative U), and there the charge 0 lies 0.14 eV higher.", "Counting from the valence-band top, the study from r²SCAN's energies, in HSE06's gap of 5.7 eV, has (+5/+3) at 1.33 eV; (+3/+1) at 2.08 eV; (+1/−1) at 2.51 eV. That puts (+5/+3) 4.37 eV, (+3/+1) 3.63 eV and (+1/−1) 3.19 eV below HSE06's conduction-band bottom.", "At a charge of −1, it has 1 O at 1.45 Å, and one O atom has moved 0.9 Å away from it. At a charge of +1, it has 2 O at 1.42 Å. At a charge of +3, it has 2 O at 1.22 Å. At a charge of +5, it has 4 O at 1.35 Å, and 4 O atoms have moved 0.7 Å towards it.", "The defect's own relaxation in DD-RSH-CAM gained 0.12 eV at +5, 0.33 eV at +4, 0.28 eV at +3, 0.16 eV at +2, 0.09 eV at +1, 0.04 eV at 0 and 0.04 eV at −1.", "At a charge of +1 the defect can capture an electron from the conduction-band bottom, which frees 3.34 eV. Its luminescence isn't settled, since with the atoms held the charge of 0 didn't stay on the defect, so these numbers are only for information. The atoms then move, by 7.4 amu^½ Å in mass-weighted distance, and give 3.35 eV to phonons, which is more than that, so it gives off no light. Of that relaxation, 0.26 eV is the correction for the cell's size, mostly for the ions' polarisation beyond it. The motion and its forces are only those within the cell. By the forces that set off that motion, the phonons' mean energy is 6 meV, and so the Huang–Rhys factor is 538. The two states' parabolas cross 0.00 eV up, which is the classical barrier to capture without light. Any error in DD-RSH-CAM's gap passes into these energies. This capture is at the level (+1/0), 3.30 eV above the valence-band top and 3.34 eV below the conduction-band bottom. That isn't among the levels above, since the state at a charge of 0 misses being stable by 0.14 eV where it comes nearest. In that state, with one unpaired electron and 59% of the atoms' spin on one N, it has 1 O at 1.34 Å, and one O atom has moved 0.9 Å away from it.", "At a charge of −3 at least one starting structure didn't settle, or moved atoms too far out for this cell, and is left out. At a charge of +5 the correction for the cell's size is 1.0 eV. It takes the charge as a point, and hasn't been tested here at so high a charge, so what rests on that state is less sure than usual.", "These further numbers aren't settled. A state at a charge of −3 isn't counted, since a rearrangement reached the far half of the cell before the hybrid's own relaxation. If it is counted, then by DD-RSH-CAM's own states, at +5, +4, +3, +2, +1, 0, −1 and −3, (−1/−3) lies 2.42 eV below the conduction-band bottom."]}, "run_times": ["HSE06 single point, with a search for lower states, in our DFT code, 2 runs (60 to 61 atoms): 186 to 241 s each on 8 vCPUs (AMD EPYC).", "HSE06 relaxation, with a search for lower states, in our DFT code, 9 runs (60 to 61 atoms): 112 to 830 s each on 8 vCPUs (AMD EPYC, Intel Xeon).", "HSE06 band edges of the host in our DFT code (6 atoms): 7 s on 16 vCPUs (AMD EPYC).", "HSE06 relaxation of the host's own cell in our DFT code (6 atoms): 18 s on 8 vCPUs (AMD EPYC).", "HSE06 band edges of the host in our DFT code (6 atoms): 16 s on 8 vCPUs (AMD EPYC).", "DD-RSH-CAM single point, with a search for lower states, in our DFT code, 2 runs (60 to 61 atoms): 276 to 575 s each on 8 vCPUs (AMD EPYC).", "DD-RSH-CAM relaxation, with a search for lower states, in our DFT code, 10 runs (60 to 61 atoms): 160 to 1,954 s each on 8 vCPUs (AMD EPYC, Intel Xeon).", "DD-RSH-CAM band edges of the host in our DFT code (6 atoms): 8 s on 16 vCPUs (AMD EPYC).", "DD-RSH-CAM relaxation of the host's own cell in our DFT code (6 atoms): 31 s on 8 vCPUs (Intel Xeon).", "DD-RSH-CAM band edges of the host in our DFT code (6 atoms): 13 s on 8 vCPUs (AMD EPYC)."]}